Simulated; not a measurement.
{"formula": "Ca4TiN4", "space_group": "P-1", "property": "point defect", "of": {"defect": "N vacancy", "site": ["N", "2i", 0.0294, 0.2916, 0.8898]}, "method": {"name": "r²SCAN supercell at one k-point, searched from several starting structures in PBEsol, corrected for its size, and set against HSE06's band edges", "program": "VASP 6.6.1, with our DFT code for the band edges and the permittivity, and pydefect 0.10.1 for the correction", "known_error": "Seven anion vacancies' levels were 0.6 eV from measured ones on average; formation energies were 0.5 eV off for Schottky and Frenkel pairs, nearly all in halides, and a like calculation of neutral oxygen vacancies was 0.8 eV off."}, "notes": ["The remaining notes are on the crystal's structure and ground state.", "The gap in r²SCAN is typically 20 to 30% too narrow, by our tests."], "caution": "Some of these results are doubtful; see the notes after them.", "values": {"host_band_gap_eV": 2.48, "stable_charges": [3, 1, 0], "further_charges_may_be_stable": true, "transition_levels": [{"charges": "+3/+1", "above_valence_band_eV": 0.9, "below_conduction_band_eV": 1.58}, {"charges": "+1/0", "above_valence_band_eV": 2.3, "below_conduction_band_eV": 0.18}], "formation_energy_with_fermi_level_at_valence_band_top_eV": {"+3": -2.9, "+2": -1.99, "+1": -1.1, "0": 1.2, "-1": 4.28}, "formation_energy_with_fermi_level_in_mid_gap_eV": 0.14, "growth_for_these_energies": {"favours_the_defect": "most", "chemical_potentials_from_elements_at_0_K_eV": {"N": -2.77}, "in_equilibrium_with": ["elemental Ca", "solid TiN from the Materials Project"]}, "opposite_growth": {"chemical_potentials_from_elements_at_0_K_eV": {"N": -1.03}, "in_equilibrium_with": ["N₂ gas at 1000 K and 1 bar"], "adds_to_formation_energy_eV": 1.74}, "unpaired_electrons": {"+3": 0, "+1": 0, "0": 1}, "capture_of_a_carrier": {"charge_before": 3, "captures": "electron", "zero_phonon_line_eV": 1.57, "relaxation_energy_eV": 0.42, "mean_phonon_energy_meV": 46, "huang_rhys_factor": 9.0, "classical_barrier_to_nonradiative_capture_eV": 0.81, "emission_peak_if_radiative_eV": 1.16, "emission_width_at_300_K_eV": 0.39}}, "structure": {"cell": {"a": 5.972, "b": 6.009, "c": 8.957, "alpha": 71.69, "beta": 79.55, "gamma": 67.97}, "sites": [["Ca", "2i", 0.2287, 0.4204, 0.3231], ["Ca", "2i", 0.2358, 0.9543, 0.1063], ["Ca", "2i", 0.2611, 0.7703, 0.5189], ["Ca", "2i", 0.2706, 0.5191, 0.9274], ["Ti", "2i", 0.284, 0.1523, 0.7435], ["N", "2i", 0.0294, 0.2916, 0.8898], ["N", "2i", 0.1186, 0.1674, 0.5718], ["N", "2i", 0.482, 0.3649, 0.696], ["N", "2i", 0.487, 0.824, 0.8639]], "relaxed_in": "r²SCAN", "starting_structure": "a measured one from the Crystallography Open Database"}, "ground_state": {"method": "r²SCAN", "program": "our DFT code", "energy_above_hull_meV_per_atom": 0, "magnetic_order": "none"}, "notes_on_the_results": {"notes": ["Charges from +3 to −1 were calculated, in a supercell of 54 atoms whose images lie 9.8 Å apart. There, at one mean-value k-point, away from Γ, VASP relaxed twelve defect structures with PBEsol, and then, with r²SCAN, the best at each charge that the defect held. A relaxation stops, often at its first step in the second functional, once it is predicted to gain under 4 meV more in the first or 8 meV in the second, and that gain is counted. One that runs out of steps may have up to 50 meV left. The size correction (after Kumagai and Oba) uses a static permittivity of 14.0 to 18.1 by axis. Of three sites it is on the one that is lowest at a charge of +3, by 0.62 and 1.16 eV in PBEsol. Its other charges were started only there, and on another site its levels may differ. Of the four sites that N has, only three were calculated.", "Aligned by the mean electrostatic potential, HSE06's valence-band top lies 0.46 eV below r²SCAN's, and its conduction-band bottom 0.10 eV above r²SCAN's, whose gap is 1.93 eV with the supercell's settings. Unless it is said below, a deep level stays put while those edges move, so its depth changes by that edge's shift.", "The level (+3/+1) takes more than one electron at once, but there the charge +2 lies 0.01 eV higher, so near that a negative U isn't shown.", "At a charge of +3, one N atom nearby moves 1.8 Å towards the site, and then has 2 Ti at 2.09 to 2.13 Å and 3 Ca at 2.37 to 2.55 Å. At a charge of +1, its nearest Ti (at first 1.93 Å away) moves about 0.1 Å outwards. At a charge of 0, with one unpaired electron and 36% of the atoms' spin on one Ti, its nearest Ti (at first 1.93 Å away) moves about 0.15 Å outwards.", "At a charge of +3 the defect can capture an electron from the conduction-band bottom, which frees 1.57 eV. The atoms then move, by 1.7 amu^½ Å in mass-weighted distance, and give 0.42 eV to phonons, so the emission peaks at 1.16 eV. Of that relaxation, 0.20 eV is the correction for the cell's size, mostly for the ions' polarisation beyond it. The motion and its forces are only those within the cell. By the forces that set off that motion, the phonons' mean energy is 46 meV, and so the Huang–Rhys factor is 9.0. That makes the band 0.33 eV wide at half its height in the cold, and 0.39 eV at 300 K. The two states' parabolas cross 0.81 eV up, which is the classical barrier to capture without light. Any error in HSE06's gap passes into these energies. This capture is at the level (+3/+2), 0.91 eV above the valence-band top and 1.57 eV below the conduction-band bottom. That isn't among the levels above, since the state at a charge of +2 misses being stable by 0.01 eV where it comes nearest. In that state, with one unpaired electron and 45% of the atoms' spin on four Ca, one N atom nearby moves 1.8 Å towards the site, and then has 2 Ti at 2.10 to 2.13 Å and 3 Ca at 2.37 to 2.56 Å. Stiff modes rule the phonons' mean energy, so the Huang–Rhys factor is a lower bound. In our tests in GaN, this method's emission peaks were 0.15 to 0.9 eV too low.", "A separate search, for the crystal's doping limits, found this defect lower, with a formation energy at the valence-band top of 3.16 eV at a charge of −1, though perhaps on another site. So a stable charge or a level may be missing or wrong here.", "N₂ is taken as no richer than at 1000 K and 1 bar, and all else is at 0 K. With the Fermi level less than 1.10 eV above the valence-band top its energy is below zero, so it would form until it had pushed the Fermi level back.", "At a charge of −1, where it isn't stable, the last carriers may be the band's own, which only so small a cell holds near the defect. Only the nearest neighbours are listed, so longer bonds may be left out. HSE06 often makes so wide a gap too narrow, by a few tenths of an eV or, in the widest, by over 2 eV, so levels may lie further from one edge or both than is given, and one just inside the true gap may be missed. The edges' error also passes into the formation energies of charged states, and of those with a shallow or localised carrier."]}, "run_times": {"this_property": ["Our DFT code, r²SCAN single point (18 atoms, 32 k-points): 10 s on 4 vCPUs (AMD EPYC).", "Our DFT code, HSE06 single point (18 atoms, 32 k-points): 2.0 min on 16 vCPUs (AMD EPYC).", "Our DFT code, r²SCAN single point with band energies (18 atoms, 75 k-points, bands at 4 k-points): 7 s on 16 vCPUs (AMD EPYC).", "Our DFT code, r²SCAN DFPT Γ-point phonons, permittivity and Born charges with their ground state (18 atoms, 60 k-points, further k-points of its own for the field's response): 84 s on 16 vCPUs (AMD EPYC).", "pydefect, finite-size charge corrections, 15 runs: 2 to 3 s each on 4 vCPUs, summing to 35 s.", "Its runs, timed or not, include those on the perfect crystal, and any on an element, but not those behind its hull of competing phases."]}}